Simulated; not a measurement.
{"material": "amorphous SiO₂/largely crystalline HfO₂ with an oxide layer of 50% Eu and 50% Lu, at 10.9×10¹⁴ cations/cm²", "family": "thinner and thicker dipole layers between amorphous silica and largely crystalline hafnia", "design": {"dopant": "Eu", "codopant": "Lu", "share": 50, "cations": 12}, "added_cations_1e14_per_cm2": {"Eu": 5.44, "Lu": 5.44}, "method": "Learned potentials made this structure. NEP89 quenched the two films, and PET-MAD relaxed them, and then, with every mass set to 25 u, melted the middle of the stack at 5000 K, held it at 3200 K for 4.5 ps, cooled it to 1400 K in 9 ps and then to 100 K, and relaxed it. r²SCAN in VASP at 420 eV (PAW, Γ point, dipole correction) then relaxed it for up to 12 steps, towards 0.12 eV/Å. Atoms tagged 0 stayed where the potentials put them, and those tagged 2 moved as one body. A threshold shift is the vacuum step of a blank, which is the same stack with a layer of HfO₂, less this stack's. The learned potential is poor for open 4f shells, so it melted Y in place of Eu, and only the DFT relaxation tells the two apart. There Eu is trivalent, with its 4f electrons held in the core, so their levels are left out of the gap. Our DFT code has no PAW file of Eu, Gd or Yb with 4f in the core, so VASP calculated these cells. The undoped ones are our DFT code's. The blank's layer has as many cations as this one. What HSE06 adds to the blank is taken from a blank with eight. No cell was tested for whether bonds still join the silica to the hafnia.", "check_against_measurements": "At this dose the method failed its check. With La, Al and Y, mean shifts from the blank were 0.37 V off, where predicting no shift gives 0.29, though the three came out in the measured order. From the stack with no layer, which wasn't the check's zero, they were 0.20 V off. The measured values were interpolated or scaled from other doses, and the other elements and quantities are unchecked at this one. No measured shift was compared for Eu. No measured shift was compared for Lu.", "limits": "There is no silicon channel, gate metal or fixed charge, and the layer was put at the interface by hand. The potentials have no explicit long-range electrostatics. PET-MAD's energies favour large dipoles more than r²SCAN's do, so it probably exaggerates differences between layers. The slab's free faces can set its gap. The melt's height is fixed by an assumed volume for each oxide, which the added thickness mostly repeats.", "note": "This is one small glass. Its step scatters from glass to glass by 0.6 to 1.2 V, depending on the layer, so only the mean of many is a prediction. A state's shares are of its weight inside VASP's PAW spheres, and another division would give other shares.", "zero_of_the_shifts": "The blank only adds HfO₂ to HfO₂, which should shift nothing, yet its vacuum step lies 0.41 ± 0.05 V from that of the stack with no layer, for an unknown cause. So the zero of these shifts is unsure by about that much, and those from the blank were mostly more negative than the measured ones.", "threshold_shift_of_all_cells_V": {"mean": -0.545, "standard_error": 0.083, "cells": 128, "mean_from_the_stack_with_no_layer": -0.135}, "r2SCAN": {"vacuum_step_hafnia_less_silica_eV": 0.154, "slab_gap_eV": 4.269, "highest_filled_state_shares": {"O": 0.9, "Si": 0.0, "Hf": 0.06, "Lu": 0.01, "Eu": 0.03}, "lowest_empty_state_shares": {"O": 0.42, "Si": 0.29, "Hf": 0.18, "Lu": 0.05, "Eu": 0.06}, "threshold_shift_V": -0.715, "largest_force_left_eV_per_angstrom": 0.546, "dopants": {"Eu": {"effective_coordination_number": 5.33, "oxygen_bond_angstrom": 2.324, "share_of_its_oxygens_on_Si": 0.23, "share_of_its_oxygens_on_Hf": 0.5}, "Lu": {"effective_coordination_number": 5.2, "oxygen_bond_angstrom": 2.178, "share_of_its_oxygens_on_Si": 0.46, "share_of_its_oxygens_on_Hf": 0.39}}, "Si_O_Si_bridges": 42, "oxygens_on_one_Si": 12, "O_O_bonds": 0}, "structure_from_the_learned_potentials": {"cell_angstrom": [10.5, 10.5, 31.0], "elements": "O O Si Si Si O O O Si O O Si O O Si O Si O Si Si O O O O O Si O Si O O O O Si O Si Si O O Si O O O O Si O O O O O O Si O O Si O O O O O O Si O Si O Si Si O O O Si Si O O O O O O O Hf O O Hf O Hf O Hf Hf O Hf O Hf Hf O O Hf O O O Hf O O O O O O Hf O O Hf O O Hf O O Hf O Hf O Hf O Hf Hf Hf O Hf O Hf O O O Hf O O O O O O O O O Hf O O Hf Lu O O O O Eu O Lu Eu O O O Lu Eu O O O O Lu O Lu O O O Eu Eu Lu O Eu O", "tags": "111000111001100110111010000111100000001000100111101011110011111010111000221111211121221112211211222122211221112111112111122122111212121122111112111111111111111111111111111111", "positions_angstrom": [[4.41, 9.215, 11.107], [7.91, 2.321, 10.114], [10.278, 7.654, 9.676], [5.177, 0.056, 7.067], [10.236, 8.836, 7.453], [8.065, 0.122, 8.766], [3.368, 4.914, 14.82], [1.408, 10.331, 10.585], [6.995, 9.69, 14.912], [1.141, 4.42, 7.846], [4.697, 5.555, 5.886], [2.01, 2.844, 12.316], [6.966, 2.649, 12.555], [2.021, 5.082, 5.482], [1.091, 3.98, 6.28], [2.122, 8.4, 12.185], [3.713, 8.551, 12.443], [6.965, 6.523, 7.03], [7.81, 0.73, 10.272], [4.884, 4.732, 9.74], [0.988, 6.563, 9.393], [5.476, 10.496, 8.63], [8.78, 6.897, 9.498], [4.266, 1.364, 6.668], [8.49, 2.088, 7.037], [3.159, 6.142, 6.012], [2.283, 10.496, 5.696], [4.977, 10.47, 10.203], [7.926, 4.696, 11.182], [1.666, 2.432, 10.727], [5.571, 3.481, 10.482], [9.384, 10.019, 6.657], [2.674, 8.983, 6.21], [4.204, 9.258, 6.788], [2.622, 1.268, 6.68], [8.585, 3.684, 6.693], [8.774, 4.814, 7.874], [2.877, 6.382, 7.599], [2.201, 1.105, 9.92], [6.706, 0.15, 6.461], [2.934, 7.616, 5.328], [1.292, 8.655, 7.042], [9.843, 2.032, 16.817], [8.154, 0.487, 7.188], [1.854, 2.555, 6.102], [8.797, 0.169, 11.45], [3.222, 4.779, 9.582], [6.128, 0.399, 14.26], [5.531, 4.97, 13.151], [9.471, 7.399, 7.26], [4.229, 4.158, 13.683], [7.084, 4.106, 6.103], [6.951, 7.056, 12.536], [7.101, 3.334, 11.13], [6.366, 0.329, 10.904], [5.351, 6.037, 10.584], [10.009, 3.853, 5.847], [5.543, 4.683, 8.25], [3.838, 9.208, 13.912], [0.169, 10.027, 12.999], [9.11, 0.065, 13.054], [4.752, 2.836, 14.503], [0.896, 9.319, 11.746], [2.164, 1.002, 8.24], [5.597, 6.288, 12.189], [2.068, 5.464, 8.663], [0.888, 3.618, 13.211], [3.774, 1.039, 10.29], [6.336, 8.262, 15.254], [8.352, 6.4, 7.892], [6.032, 5.204, 6.776], [10.206, 9.215, 9.033], [9.34, 3.319, 24.027], [1.835, 10.179, 23.408], [10.072, 1.751, 22.089], [4.687, 1.516, 21.98], [8.995, 8.4, 17.862], [0.826, 9.84, 17.316], [3.277, 8.58, 23.857], [10.069, 5.96, 16.601], [4.735, 3.662, 20.63], [7.302, 7.67, 18.495], [9.919, 8.663, 25.672], [5.759, 3.589, 22.623], [1.865, 1.584, 25.333], [3.046, 1.543, 23.67], [2.624, 0.163, 17.573], [5.014, 5.679, 22.748], [5.956, 0.488, 17.747], [4.094, 3.361, 23.823], [8.652, 1.4, 23.823], [0.713, 10.447, 21.536], [2.278, 6.932, 19.681], [6.776, 4.735, 24.568], [5.913, 0.072, 22.74], [7.496, 10.434, 16.329], [9.731, 7.013, 23.786], [7.178, 7.726, 25.598], [5.902, 6.599, 24.647], [10.028, 0.367, 19.807], [9.846, 10.154, 23.532], [1.47, 3.535, 23.534], [1.946, 8.631, 25.487], [6.72, 2.129, 23.545], [7.656, 0.642, 21.74], [0.592, 6.906, 25.247], [1.689, 6.795, 23.548], [2.124, 1.788, 21.777], [5.893, 7.272, 21.671], [2.431, 5.158, 21.804], [1.858, 5.01, 25.556], [3.485, 1.951, 20.217], [9.828, 3.377, 20.087], [4.492, 0.422, 19.2], [8.69, 1.63, 20.416], [5.549, 9.225, 21.128], [8.685, 5.223, 23.788], [8.11, 4.566, 18.711], [0.867, 3.518, 21.533], [10.176, 5.192, 22.067], [1.128, 6.868, 21.392], [2.989, 5.156, 23.848], [0.477, 3.368, 25.228], [4.84, 6.823, 20.022], [8.348, 8.522, 24.193], [9.861, 1.402, 25.515], [3.818, 8.83, 19.932], [7.584, 4.367, 21.927], [4.363, 10.268, 16.402], [7.345, 10.316, 24.191], [3.524, 5.214, 19.853], [9.882, 5.193, 25.568], [5.924, 8.99, 18.362], [5.362, 8.371, 23.41], [7.412, 6.958, 23.101], [3.06, 8.178, 21.855], [3.907, 6.746, 24.908], [4.273, 0.004, 24.095], [4.098, 4.749, 17.999], [0.204, 8.583, 21.411], [8.766, 5.268, 20.447], [2.768, 2.019, 18.28], [10.364, 6.238, 19.709], [0.653, 10.252, 25.121], [3.967, 0.773, 14.394], [7.511, 4.216, 15.667], [3.351, 3.791, 12.355], [5.48, 2.315, 17.044], [8.278, 9.428, 13.891], [8.125, 6.293, 15.381], [4.253, 7.061, 12.65], [7.073, 2.395, 14.523], [10.16, 3.961, 17.723], [7.529, 6.943, 20.397], [2.307, 1.483, 13.159], [9.083, 1.399, 13.96], [3.327, 3.303, 16.555], [0.577, 2.073, 14.876], [7.604, 1.155, 18.784], [2.424, 1.306, 15.832], [2.134, 7.238, 15.984], [2.07, 3.653, 19.911], [9.353, 0.108, 17.638], [2.299, 10.285, 20.163], [8.768, 6.361, 11.936], [1.255, 3.845, 16.157], [9.634, 6.146, 13.806], [6.651, 6.422, 17.161], [0.822, 7.596, 17.788], [1.122, 5.638, 14.853], [4.147, 8.131, 16.006], [3.186, 8.673, 18.005], [6.343, 4.284, 17.547], [10.324, 8.083, 11.25]]}, "structure_after_r2SCAN": {"cell_angstrom": [10.5, 10.5, 31.0], "elements": "O O Si Si Si O O O Si O O Si O O Si O Si O Si Si O O O O O Si O Si O O O O Si O Si Si O O Si O O O O Si O O O O O O Si O O Si O O O O O O Si O Si O Si Si O O O Si Si O O O O O O O Hf O O Hf O Hf O Hf Hf O Hf O Hf Hf O O Hf O O O Hf O O O O O O Hf O O Hf O O Hf O O Hf O Hf O Hf O Hf Hf Hf O Hf O Hf O O O Hf O O O O O O O O O Hf O O Hf Lu O O O O Eu O Lu Eu O O O Lu Eu O O O O Lu O Lu O O O Eu Eu Lu O Eu O", "tags": "111000111001100110111010000111100000001000100111101011110011111010111000221111211121221112211211222122211221112111112111122122111212121122111112111111111111111111111111111111", "positions_angstrom": [[4.428, 9.211, 11.066], [7.918, 2.347, 10.046], [10.299, 7.66, 9.66], [5.177, 0.056, 7.067], [10.236, 8.836, 7.453], [8.065, 0.122, 8.766], [3.43, 4.888, 14.679], [1.415, 10.326, 10.554], [6.964, 9.729, 14.747], [1.141, 4.42, 7.846], [4.697, 5.555, 5.886], [2.025, 2.859, 12.176], [7.085, 2.707, 12.5], [2.021, 5.082, 5.482], [1.091, 3.98, 6.28], [2.133, 8.378, 12.123], [3.723, 8.54, 12.395], [6.965, 6.523, 7.03], [7.815, 0.761, 10.249], [4.877, 4.733, 9.731], [0.992, 6.557, 9.389], [5.476, 10.496, 8.63], [8.792, 6.913, 9.48], [4.266, 1.364, 6.668], [8.49, 2.088, 7.037], [3.159, 6.142, 6.012], [2.283, 10.496, 5.696], [4.986, 10.486, 10.2], [7.879, 4.76, 11.011], [1.639, 2.457, 10.602], [5.559, 3.474, 10.467], [9.384, 10.019, 6.657], [2.674, 8.983, 6.21], [4.204, 9.258, 6.788], [2.622, 1.268, 6.68], [8.585, 3.684, 6.693], [8.774, 4.814, 7.874], [2.877, 6.382, 7.599], [2.206, 1.101, 9.898], [6.706, 0.15, 6.461], [2.934, 7.616, 5.328], [1.292, 8.655, 7.042], [9.765, 2.092, 16.64], [8.154, 0.487, 7.188], [1.854, 2.555, 6.102], [8.836, 0.17, 11.371], [3.222, 4.779, 9.564], [6.106, 0.416, 14.061], [5.567, 4.954, 13.001], [9.471, 7.399, 7.26], [4.264, 4.142, 13.524], [7.084, 4.106, 6.103], [6.981, 7.067, 12.481], [7.113, 3.366, 11.066], [6.372, 0.374, 10.893], [5.355, 6.076, 10.507], [10.009, 3.853, 5.847], [5.543, 4.683, 8.25], [3.835, 9.221, 13.838], [0.177, 10.036, 12.967], [9.105, 0.053, 12.975], [4.776, 2.789, 14.274], [0.912, 9.32, 11.72], [2.164, 1.002, 8.24], [5.625, 6.309, 12.11], [2.068, 5.464, 8.663], [0.873, 3.616, 13.032], [3.778, 1.048, 10.279], [6.307, 8.312, 15.108], [8.352, 6.4, 7.892], [6.032, 5.204, 6.776], [10.206, 9.215, 9.033], [9.329, 3.397, 23.758], [1.823, 10.258, 23.139], [10.059, 1.811, 21.836], [4.644, 1.574, 21.736], [8.868, 8.457, 17.569], [0.78, 9.951, 17.057], [3.266, 8.658, 23.588], [10.105, 6.01, 16.383], [4.714, 3.745, 20.394], [7.207, 7.709, 18.268], [9.908, 8.741, 25.402], [5.765, 3.687, 22.406], [1.854, 1.663, 25.064], [3.035, 1.621, 23.401], [2.588, 0.23, 17.394], [5.002, 5.767, 22.509], [5.917, 0.542, 17.556], [4.083, 3.44, 23.554], [8.64, 1.478, 23.553], [0.708, 10.516, 21.273], [2.241, 6.955, 19.457], [6.764, 4.814, 24.298], [5.898, 0.158, 22.495], [7.451, 10.522, 16.142], [9.72, 7.091, 23.517], [7.166, 7.804, 25.329], [5.891, 6.678, 24.377], [10.0, 0.428, 19.561], [9.834, 10.232, 23.262], [1.458, 3.613, 23.264], [1.935, 8.709, 25.218], [6.714, 2.208, 23.279], [7.64, 0.726, 21.495], [0.58, 6.984, 24.978], [1.677, 6.873, 23.279], [2.098, 1.876, 21.52], [5.876, 7.354, 21.428], [2.413, 5.238, 21.552], [1.846, 5.088, 25.287], [3.468, 2.052, 19.993], [9.769, 3.452, 19.909], [4.476, 0.52, 19.008], [8.675, 1.697, 20.183], [5.562, 9.308, 20.882], [8.674, 5.301, 23.519], [8.185, 4.704, 18.458], [0.83, 3.586, 21.302], [10.15, 5.266, 21.828], [1.098, 6.926, 21.152], [2.977, 5.234, 23.578], [0.466, 3.446, 24.958], [4.808, 6.907, 19.797], [8.336, 8.601, 23.924], [9.85, 1.481, 25.246], [3.839, 8.952, 19.715], [7.555, 4.471, 21.682], [4.362, 10.312, 16.254], [7.333, 10.394, 23.922], [3.483, 5.309, 19.639], [9.87, 5.272, 25.299], [5.831, 9.04, 18.162], [5.35, 8.449, 23.14], [7.399, 7.039, 22.845], [3.074, 8.28, 21.603], [3.896, 6.824, 24.639], [4.262, 0.082, 23.826], [3.996, 4.77, 17.8], [0.215, 8.655, 21.13], [8.739, 5.362, 20.225], [2.735, 2.083, 18.086], [10.336, 6.31, 19.492], [0.642, 10.331, 24.852], [3.971, 0.769, 14.262], [7.379, 4.269, 15.499], [3.347, 3.831, 12.205], [5.448, 2.335, 16.8], [8.264, 9.405, 13.768], [8.092, 6.364, 15.19], [4.276, 7.057, 12.586], [7.039, 2.395, 14.458], [10.313, 4.011, 17.613], [7.494, 7.015, 20.154], [2.364, 1.486, 12.978], [9.019, 1.383, 13.866], [3.321, 3.322, 16.353], [0.564, 2.049, 14.714], [7.566, 1.235, 18.577], [2.459, 1.337, 15.665], [2.23, 7.268, 15.821], [1.996, 3.755, 19.664], [9.314, 0.168, 17.435], [2.274, 10.365, 19.902], [8.763, 6.38, 11.797], [1.298, 3.845, 15.939], [9.653, 6.192, 13.606], [6.476, 6.503, 16.951], [0.818, 7.678, 17.583], [1.164, 5.695, 14.641], [4.178, 8.171, 15.922], [3.135, 8.755, 17.829], [6.295, 4.344, 17.452], [10.336, 8.092, 11.228]]}, "run_times": ["melt and quench of 2 cells with the learned potential PET-MAD, 64 runs (174 atoms): 2,977 to 5,186 s each on 4 vCPUs (AMD EPYC, Intel Xeon).", "r²SCAN relaxation in VASP, 128 runs (174 atoms): 2,202 to 7,858 s each on 16 vCPUs (AMD EPYC, Intel Xeon).", "HSE06 single point in VASP, 4 runs (174 atoms): 1,638 to 2,605 s each on 16 vCPUs (AMD EPYC, Intel Xeon)."]}